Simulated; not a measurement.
{"formula": "Y2MgNi4Ga3", "space_group": "P-4m2", "property": "electric field gradients and quadrupole couplings", "method": {"name": "r²SCAN", "program": "our DFT code", "known_error": "In our tests on 74 crystals, none a known magnet or with a U, 83 quadrupole couplings lay typically 10% from the measured ones, but small ones can be far off, and in four salts with nearly degenerate d orbitals Fe's Mössbauer splittings were mostly 1.6 to 3 times too large."}, "notes": ["The gradients are for atoms at rest. Vzz is the tensor's principal value of largest size. A coupling is the size of eQVzz/h, for the isotope's tabulated quadrupole moment Q (Stone, IAEA, INDC(NDS)-0833, 2021). A site's number counts its element's sites in the structure's order.", "The gradients are those of the magnetic state, whose order, uneven filling of the orbitals or slight distortion can give a site a gradient or an asymmetry that the structure's symmetry forbids. Where it makes a site's atoms differ, the largest is given. An NQR line leaves out the hyperfine field of that order, which would split it."], "caution": "Some of these results are doubtful; see the notes after them.", "values": {"sites": {"Y": {"Vzz_1e21_V_per_m2": 3.8, "asymmetry": 0.32}, "Mg": {"Vzz_1e21_V_per_m2": -0.67, "asymmetry": 0.0, "isotope": "25Mg", "quadrupole_coupling_size_MHz": 3.21, "highest_NQR_line_MHz": 0.963}, "Ni1": {"Vzz_1e21_V_per_m2": -1.55, "asymmetry": 0.0, "isotope": "61Ni", "quadrupole_coupling_size_MHz": 6.08, "highest_NQR_line_MHz": 3.04}, "Ni2": {"Vzz_1e21_V_per_m2": -1.36, "asymmetry": 0.0, "isotope": "61Ni", "quadrupole_coupling_size_MHz": 5.33, "highest_NQR_line_MHz": 2.66}, "Ni3": {"Vzz_1e21_V_per_m2": 2.04, "asymmetry": 0.06, "isotope": "61Ni", "quadrupole_coupling_size_MHz": 8.01, "highest_NQR_line_MHz": 4.01}, "Ga1": {"Vzz_1e21_V_per_m2": -2.84, "asymmetry": 0.0, "Vzz_axis": "along c", "isotope": "69Ga", "quadrupole_coupling_size_MHz": 11.7, "highest_NQR_line_MHz": 5.86}, "Ga2": {"Vzz_1e21_V_per_m2": -1.7, "asymmetry": 0.23, "Vzz_axis": "along c (towards a neighbouring Ni)", "isotope": "69Ga", "quadrupole_coupling_size_MHz": 7.01, "highest_NQR_line_MHz": 3.54}}}, "structure": {"cell": {"a": 3.976, "c": 10.405}, "sites": [["Y", "2g", 0, 0.5, 0.2593], ["Mg", "1a", 0, 0, 0], ["Ni", "1c", 0.5, 0.5, 0.5], ["Ni", "1d", 0, 0, 0.5], ["Ni", "2g", 0, 0.5, 0.8514], ["Ga", "1b", 0.5, 0.5, 0], ["Ga", "2g", 0, 0.5, 0.6239]], "relaxed_in": "r²SCAN", "starting_structure": "a calculated one from the Alexandria database"}, "ground_state": {"method": "r²SCAN", "program": "our DFT code", "energy_above_hull_meV_per_atom": 50, "magnetic_order": "antiferromagnetic", "kind_of_order_is_decided_in_this_method": false}, "notes_on_the_results": {"notes": ["By Löwdin's projections, Ga1's p orbital along the axis of Vzz holds 0.99 electrons, and the two across it 0.97 each on average; Ga2's p orbital along the axis of Vzz holds 0.91 electrons, and the two across it 0.91 each on average. These counts move charge from anions to cations, so they compare only between sites with like neighbours, and to about 0.03 electron. In our tests an imbalance of under 0.2 electron followed the gradient poorly.", "The gradient at Ni1, Ni2 and Ni3 is less sure than the known error says. In our repeats of gradients over 0.3 × 10²¹ V/m² that passed our other checks, our DFT code's and VASP's sizes differed by over a quarter at 17 of 48 sites of Ni and 12 of 44 of Ir, against 4% of all others.", "At Y, Mg, Ni1, Ni2 and Ni3, a coarser mesh of k-points may change the gradient by up to a quarter, or by 0.04 × 10²¹ V/m² where it is small.", "The remaining notes are on the crystal's structure and ground state.", "The magnetic order is undecided, since the lowest states are too close to rank with confidence. DFT often gives a metal weak moments that the real one lacks, so this one's may not be real."]}, "run_times": {"this_property": ["Our DFT code, r²SCAN single point with electric field gradients, 2 runs (20 atoms, spin-polarised): 70 s (324 k-points) and 80 s (576 k-points) on 16 vCPUs (AMD EPYC).", "Our DFT code, r²SCAN single point (20 atoms, 324 k-points, spin-polarised): 72 s on 16 vCPUs (AMD EPYC).", "Together these used 59 vCPU-minutes."]}}